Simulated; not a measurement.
{"formula": "Sr2ScAlS5", "space_group": "Cmc2_1", "property": "lattice thermal conductivity", "of": {"temperature_K": 300}, "method": {"name": "the phonons' Boltzmann equation with three-phonon, four-phonon and isotope scattering, and wave-like tunnelling between branches, on forces from r²SCAN", "program": "The DFT code, phono3py 4.13 and FourPhonon 1.3, with our own scripts for the force constants", "known_error": "In our test of r²SCAN near 300 K on 44 crystals that are bonded in three dimensions, it lay typically 13% above single crystals' measured values and 50% above polycrystals', and one in ten was off by a factor of 2."}, "notes": ["The crystal is taken as perfectly ordered, and any mixing of its elements on one kind of site, as in a solid solution, would usually lower the conductivity, and greatly if their masses differ widely.", "The conductivity is a mean over directions, for the perfect lattice as it is at 0 K, whether or not that survives to this temperature.", "The force constants were fitted to the forces in 78 randomly displaced supercells, with Born charges found by perturbation theory with r²SCAN.", "The strongest bonds set the cubic forces' share, which says little of a loosely held atom.", "The carriers' medians are weighted by the heat that each mode carries, and that of the free path needn't be the product of the other two. These medians follow whichever modes still carry the heat, so more scattering can raise them.", "The carriers' speed along a direction is only its part that way, and the figures that name no direction are of the mean.", "Branches are counted from the lowest at each wavevector.", "The phonons' mesh has 390 wavevectors, and a listed mode's share of the heat is that of all its equivalent wavevectors together. The modes nearest Γ also stand for the longer waves that the mesh misses, so their shares, and those of the lowest frequencies, depend on the mesh.", "Tunnelling between branches is in the conductivity, and is left out of the shares of the heat and of the medians.", "An element's sites are numbered in the order in which the structure lists them.", "Wavevectors q are in the reciprocal axes of the conventional cell.", "The remaining notes are on the crystal's structure and ground state.", "The gap in r²SCAN is typically 20 to 30% too narrow, by our tests."], "structure": {"cell": {"a": 3.864, "b": 17.317, "c": 12.316}, "sites": [["Sr", "4a", 0, 0.1164, 0], ["Sr", "4a", 0, 0.1298, 0.3616], ["Sc", "4a", 0, 0.2101, 0.6544], ["Al", "4a", 0, 0.4393, 0.2479], ["S", "4a", 0, 0.0495, 0.647], ["S", "4a", 0, 0.2919, 0.0176], ["S", "4a", 0, 0.3132, 0.3019], ["S", "4a", 0, 0.3516, 0.6769], ["S", "4a", 0, 0.5007, 0.4039]], "relaxed_in": "r²SCAN", "starting_structure": "a calculated one from the Alexandria database"}, "values": {"conductivity_W_per_m_K": 2.5, "conductivity_by_axis_W_per_m_K": {"a": 4.4, "b": 1.4, "c": 1.6}, "isotopically_pure_conductivity_W_per_m_K": 2.5, "conductivity_in_100_nm_grains_W_per_m_K": 1.9, "conductivity_by_axis_within_one_100_nm_grain_W_per_m_K": {"a": 3.5, "b": 0.94, "c": 1.1}, "frequency_below_which_heat_is_carried_in_100_nm_grains_cm-1": {"50%": 74, "90%": 214}, "percent_of_heat_by_the_lowest_three_branches_in_100_nm_grains": 42, "lattice_thermal_diffusivity_mm2_per_s": 1.5, "isochoric_heat_capacity_MJ_per_m3_K": 1.63, "heat_carriers": {"median_free_path_nm": 20, "median_speed_km_per_s": 2.4, "median_lifetime_ps": 8.1, "percent_of_heat_capacity_that_carries_half_the_heat": 0.99}, "heat_carriers_along_the_best_direction": {"median_speed_km_per_s": 1.7, "median_lifetime_ps": 4.8, "percent_of_heat_capacity_that_carries_half_the_heat": 2.3}, "heat_carriers_along_the_worst_direction": {"median_speed_km_per_s": 2.3, "median_lifetime_ps": 18, "percent_of_heat_capacity_that_carries_half_the_heat": 0.13}, "frequency_below_which_heat_is_carried_cm-1": {"50%": 49, "90%": 181}, "percent_of_heat_by_frequency_cm-1": {"0 to 50": 51, "50 to 100": 21, "100 to 150": 15, "150 to 200": 5, "200 to 250": 3, "250 to 300": 1, "over 300": 5}, "percent_of_heat_by_branch": {"1": 18, "2": 18, "3": 19, "4": 4, "5": 3, "6": 2, "7 to 54": 35}, "modes_that_carry_the_most_heat": [{"branch": 3, "at": "q = (1/13, 0, 0)", "equivalent_wavevectors": 2, "frequency_cm-1": 40, "speed_km_per_s": 5.8, "lifetime_ps": 27, "percent_of_heat": 4.3}, {"branch": 2, "at": "q = (1/13, 1/3, 1/5)", "equivalent_wavevectors": 8, "frequency_cm-1": 34, "speed_km_per_s": 2.9, "lifetime_ps": 30, "percent_of_heat": 3.2}, {"branch": 3, "at": "q = (0, 0, 1/5)", "equivalent_wavevectors": 2, "frequency_cm-1": 25, "speed_km_per_s": 4.5, "lifetime_ps": 36, "percent_of_heat": 2.5}, {"branch": 1, "at": "q = (1/13, 0, 1/5)", "equivalent_wavevectors": 4, "frequency_cm-1": 26, "speed_km_per_s": 2.9, "lifetime_ps": 39, "percent_of_heat": 2.4}, {"branch": 2, "at": "q = (0, 1/3, 0)", "equivalent_wavevectors": 2, "frequency_cm-1": 21, "speed_km_per_s": 3.2, "lifetime_ps": 52, "percent_of_heat": 2.4}, {"branch": 3, "at": "q = (0, 1/3, 1/5)", "equivalent_wavevectors": 4, "frequency_cm-1": 41, "speed_km_per_s": 4.2, "lifetime_ps": 18, "percent_of_heat": 2.2}, {"branch": 3, "at": "q = (0, 1/3, 0)", "equivalent_wavevectors": 2, "frequency_cm-1": 29, "speed_km_per_s": 4.4, "lifetime_ps": 25, "percent_of_heat": 2.2}, {"branch": 1, "at": "q = (1/13, 0, 0)", "equivalent_wavevectors": 2, "frequency_cm-1": 21, "speed_km_per_s": 3.2, "lifetime_ps": 45, "percent_of_heat": 2.2}], "heat_capacity_weighted_anharmonic_linewidth_percent_of_frequency": 1.7, "cubic_forces_at_classical_thermal_displacements_percent_of_harmonic": 18, "four_phonon_percent_of_heat_carrying_phonons_scattering": 9, "tunnelling_percent_of_conductivity": 8}, "ground_state": {"method": "r²SCAN", "program": "dft", "energy_above_hull_meV_per_atom": 12, "magnetic_order": "none"}, "notes_on_the_results": {"notes": ["The conductivity would be 10% higher without four-phonon scattering, and 2% lower in the relaxation-time approximation.", "Our own correction for the longest sound waves, which phono3py's mesh samples poorly, gives 14% of the conductivity.", "The grains' walls are taken to scatter every phonon. The conductivity in grains includes 0.19 W/(m K) of tunnelling, which was calculated again with the walls' scattering added to the modes' widths. The values by axis within one grain include tunnelling.", "Tunnelling isn't calculated again for the mean values without four-phonon scattering and with one isotope of each element, but is held at 0.19 W/(m K).", "By the fitted force constants, the lowest optical mode at Γ is 59 cm⁻¹, with 52% of its kinetic energy on Sr (35% on Sr1 and 17% on Sr2) and 36% on S (13% on S1 and 10% on S2); and the lowest mode of the waves that double the cell, at q = (0, 0, 1/2), is 37 cm⁻¹, moving the atoms mostly along b, with 50% of its kinetic energy on Sr (25% on Sr2 and 25% on Sr1), 34% on S and 10% on Sc. Under 40 cm⁻¹ the fit can be off by tens of cm⁻¹, and can hide a weak instability. A mode can be low because its atoms are heavy, so these shares needn't show which atom is held most loosely.", "A separate calculation of its harmonic spectrum, by frozen waves, found no imaginary mode at its own wavevectors."]}, "run_times": {"this_property": ["Drawing of randomly displaced supercells: 2 s on 4 vCPUs (AMD EPYC).", "r²SCAN single point, 82 runs: from 10 s (54 atoms, 2×2×2 k-mesh) to 41 s (90 atoms, 12 k-points) on 16 vCPUs (AMD EPYC), summing to 25 min.", "r²SCAN DFPT permittivity and Born charges with their ground state (18 atoms, 81 k-points, further k-points of its own for the field's response): 26 s on 16 vCPUs (AMD EPYC).", "phono3py and FourPhonon, phonon Boltzmann transport with three-phonon scattering and randomly sampled four-phonon processes, after a fit of force constants to given forces (18 atoms, 390 three-phonon q-points): 3.4 min on 16 vCPUs (AMD EPYC).", "Together these used 7.6 vCPU-hours."]}}